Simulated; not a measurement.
{"material": "amorphous Ta₁O₁.₈₂N₀.₄₅ on Ge", "family": "amorphous insulators on silicon, germanium and other cubic channels", "design": {"channel": "Ge", "host": "Ta", "guest": null, "share": 0.3, "nitrogen": 0.2}, "what": "one periodic stack of amorphous Ta₁O₁.₈₂N₀.₄₅ and Ge(001), with two interfaces", "formula": "Ta38Ge88N20O81", "method": "A stack is periodic, with two abrupt interfaces on Ge(001), and has no native oxide, interlayer, hydrogen or fixed charge. The insulator has just enough extra anions to take the electrons of the faces' cut bonds. The insulator was melted and quenched between the faces by the learned potential PET-MAD, with every mass set to 25 u, under restraints that keep the channel whole, its back bonds free of anions, the anions apart and the film unpolarised. Then r²SCAN relaxed it for up to about eight steps at one k-point, with the channel's inner planes held, and lined up the two sides by the potentials at their atoms. The insulator's edges are medians over 6 cells of the glass alone, which PET-MAD quenched and r²SCAN relaxed. They are from PBE0 with 1/ε∞ of exact exchange, in one snapshot of PET-MAD's zero-point and 300 K vibrations. The channel's edges are HSE06's at r²SCAN's lattice, with the valence edge raised as spin–orbit coupling raises r²SCAN's. The code is our DFT code, but for the channel's lattice and spin–orbit shift and the glass's ε∞, which are VASP's.", "check_against_measurements": {"summary": "This method failed its check, against internal photoemission from one group on 12 channels and photoemission from seven groups on silicon. Between channels, a change in the insulator's conduction edge over the channel's valence edge was 0.68 eV off (root mean square), where 0.5 was allowed and predicting no change gives 0.70. A change of insulator was 0.69 eV off for electrons, against 0.64, and 0.87 for holes, against 0.92. Without silica, both were about twice as far off as predicting no change. Against internal photoemission, the conduction edges of insulators other than silica lay 0.5 eV too low on silicon, on average, and 0.5 eV too high on germanium. Barriers for holes were 0.7 eV too high on average, and Al₂O₃'s and HfO₂'s on silicon 0.9 to 2.3 eV too high. Nine of the alloy channels weren't compared, SiGe among them. The channel's gap, which the barrier for electrons subtracts, is unchecked, as are the density, the permittivity and the bonds.", "properties": {}}, "caveats": ["The potential feels no long-range field, and it sets where the ions near the interface end up, and so the interface's dipole. Melting eight pairs again in r²SCAN moved their mean barriers by up to 0.7 eV, and the standard errors leave that out.", "A stack has a gap if r²SCAN gives it over 0.3 eV at its one k-point. The others are averaged in, and the mean is unsound if they are the majority.", "By our own rule, a cell is partly crystallised if its cations' strongest Bragg peak is over half a perfect crystal's. Glassy ones have 0.15 to 0.4 of it, and some lie between.", "The hybrid's gaps of these glasses can miss those of real films by about 2 eV either way. Silica's is 9.9 eV against a measured 8.9 (Afanas'ev and Stesmans, 2000)."], "this_stack": {"electron_barrier_ev": 1.655, "hole_barrier_ev": 1.902, "r2scan_gap_at_one_k_point_ev": 0.94}, "mean_of_all_stacks": {"electron_barrier_ev": 1.227, "hole_barrier_ev": 2.331, "percent_with_a_gap": 100.0}, "partly_crystallised": false, "strongest_bragg_peak_of_the_cations": 0.226, "mean_atom_of_the_channel_faces": {"bonds_to_insulator_anions": 2.0, "bonds_to_insulator_cations": 0.062, "bonds_along_the_face": 0.0, "share_with_under_four_bonds": 0.0}, "largest_force_left_ev_angstrom": 0.09, "quench_ps": 13.8, "structure_from_learned_potential": {"lattice_angstrom": [[11.361, 0.0, 0.0], [0.0, 11.361, 0.0], [0.0, 0.0, 32.348]], "sites_fractional": [["Ge", 0.9773, 0.9822, 0.441], ["Ge", 0.2797, 0.2691, 0.4364], ["Ge", 0.9804, 0.4893, 0.4368], ["Ge", 0.2875, 0.77, 0.4449], ["Ge", 0.4882, 0.9714, 0.4342], ["Ge", 0.7747, 0.2802, 0.4439], ["Ge", 0.4907, 0.4852, 0.4381], ["Ge", 0.7727, 0.7728, 0.4364], ["Ge", 0.1265, 0.3764, 0.3965], ["Ge", 0.3804, 0.1203, 0.3936], ["Ge", 0.1315, 0.8722, 0.4007], ["Ge", 0.3775, 0.6276, 0.3965], ["Ge", 0.6328, 0.3755, 0.3962], ["Ge", 0.8743, 0.1297, 0.3985], ["Ge", 0.6317, 0.8725, 0.3915], ["Ge", 0.8759, 0.6288, 0.3934], ["Ge", 0.0021, 0.2493, 0.3529], ["Ge", 0.2465, 0.9993, 0.3526], ["Ge", 0.0069, 0.7526, 0.3527], ["Ge", 0.2503, 0.5027, 0.3525], ["Ge", 0.5049, 0.2507, 0.352], ["Ge", 0.7523, 0.0065, 0.3516], ["Ge", 0.5021, 0.748, 0.351], ["Ge", 0.7501, 0.5031, 0.3512], ["Ge", 0.125, 0.125, 0.3073], ["Ge", 0.375, 0.375, 0.3073], ["Ge", 0.125, 0.625, 0.3073], ["Ge", 0.375, 0.875, 0.3073], ["Ge", 0.625, 0.125, 0.3073], ["Ge", 0.875, 0.375, 0.3073], ["Ge", 0.625, 0.625, 0.3073], ["Ge", 0.875, 0.875, 0.3073], ["Ge", 0.0, 0.0, 0.2634], ["Ge", 0.25, 0.25, 0.2634], ["Ge", 0.0, 0.5, 0.2634], ["Ge", 0.25, 0.75, 0.2634], ["Ge", 0.5, 0.0, 0.2634], ["Ge", 0.75, 0.25, 0.2634], ["Ge", 0.5, 0.5, 0.2634], ["Ge", 0.75, 0.75, 0.2634], ["Ge", 0.125, 0.375, 0.2195], ["Ge", 0.375, 0.125, 0.2195], ["Ge", 0.125, 0.875, 0.2195], ["Ge", 0.375, 0.625, 0.2195], ["Ge", 0.625, 0.375, 0.2195], ["Ge", 0.875, 0.125, 0.2195], ["Ge", 0.625, 0.875, 0.2195], ["Ge", 0.875, 0.625, 0.2195], ["Ge", 0.0, 0.25, 0.1756], ["Ge", 0.25, 0.0, 0.1756], ["Ge", 0.0, 0.75, 0.1756], ["Ge", 0.25, 0.5, 0.1756], ["Ge", 0.5, 0.25, 0.1756], ["Ge", 0.75, 0.0, 0.1756], ["Ge", 0.5, 0.75, 0.1756], ["Ge", 0.75, 0.5, 0.1756], ["Ge", 0.125, 0.125, 0.1317], ["Ge", 0.375, 0.375, 0.1317], ["Ge", 0.125, 0.625, 0.1317], ["Ge", 0.375, 0.875, 0.1317], ["Ge", 0.625, 0.125, 0.1317], ["Ge", 0.875, 0.375, 0.1317], ["Ge", 0.625, 0.625, 0.1317], ["Ge", 0.875, 0.875, 0.1317], ["Ge", 0.9966, 0.0018, 0.0892], ["Ge", 0.2549, 0.2468, 0.089], ["Ge", 0.9986, 0.5015, 0.0837], ["Ge", 0.2496, 0.7435, 0.0868], ["Ge", 0.5034, 0.0001, 0.0881], ["Ge", 0.7481, 0.2549, 0.0863], ["Ge", 0.4993, 0.5042, 0.0877], ["Ge", 0.7487, 0.7494, 0.0851], ["Ge", 0.1363, 0.3694, 0.0441], ["Ge", 0.3852, 0.1282, 0.0454], ["Ge", 0.117, 0.8711, 0.0476], ["Ge", 0.3784, 0.6231, 0.0408], ["Ge", 0.6232, 0.384, 0.0433], ["Ge", 0.8803, 0.132, 0.0442], ["Ge", 0.6235, 0.8814, 0.0411], ["Ge", 0.8689, 0.6283, 0.0373], ["Ge", 0.046, 0.2094, 0.0028], ["Ge", 0.2495, 0.9969, 0.0102], ["Ge", 0.9753, 0.7821, 0.9975], ["Ge", 0.287, 0.4597, 0.9995], ["Ge", 0.4995, 0.2632, 0.9986], ["Ge", 0.7654, 0.0013, 0.9992], ["Ge", 0.4635, 0.791, 0.9991], ["Ge", 0.7416, 0.4984, 0.9937], ["O", 0.2575, 0.7162, 0.7382], ["Ta", 0.6141, 0.6728, 0.9092], ["O", 0.3438, 0.3837, 0.728], ["O", 0.7823, 0.0247, 0.7898], ["O", 0.8465, 0.6354, 0.8119], ["O", 0.8709, 0.8942, 0.9777], ["O", 0.6711, 0.3515, 0.6071], ["O", 0.0579, 0.7056, 0.7717], ["O", 0.1748, 0.3278, 0.798], ["O", 0.7537, 0.536, 0.5463], ["O", 0.8701, 0.6208, 0.6111], ["Ta", 0.6771, 0.6309, 0.7972], ["O", 0.6209, 0.7701, 0.8526], ["Ta", 0.6329, 0.6416, 0.5233], ["O", 0.0391, 0.1257, 0.7795], ["O", 0.0383, 0.7473, 0.9504], ["O", 0.2048, 0.5417, 0.9646], ["Ta", 0.9383, 0.8828, 0.6659], ["Ta", 0.1197, 0.6623, 0.7121], ["Ta", 0.5913, 0.1393, 0.5184], ["O", 0.6135, 0.0546, 0.7275], ["O", 0.9634, 0.0029, 0.7032], ["Ta", 0.4326, 0.4229, 0.528], ["O", 0.7017, 0.2388, 0.4903], ["O", 0.4793, 0.1435, 0.8778], ["N", 0.5654, 0.9997, 0.8133], ["O", 0.2331, 0.2092, 0.4846], ["O", 0.0557, 0.5772, 0.4733], ["O", 0.6625, 0.5488, 0.8596], ["O", 0.6892, 0.7544, 0.5699], ["O", 0.4924, 0.2122, 0.7659], ["Ta", 0.6613, 0.1696, 0.9015], ["O", 0.367, 0.4051, 0.8859], ["N", 0.795, 0.2668, 0.9012], ["O", 0.6207, 0.6035, 0.6403], ["O", 0.6812, 0.2117, 0.8336], ["O", 0.4073, 0.3937, 0.8093], ["O", 0.8656, 0.4291, 0.7118], ["O", 0.7366, 0.7821, 0.9235], ["Ta", 0.8851, 0.4657, 0.5753], ["Ta", 0.9269, 0.3892, 0.9269], ["O", 0.2408, 0.9576, 0.5165], ["Ta", 0.7533, 0.3772, 0.8519], ["O", 0.4808, 0.2587, 0.5306], ["O", 0.271, 0.6932, 0.8234], ["O", 0.2352, 0.7062, 0.9116], ["O", 0.7345, 0.0478, 0.9473], ["Ta", 0.3941, 0.8727, 0.5311], ["N", 0.3449, 0.8926, 0.9802], ["O", 0.8818, 0.386, 0.4607], ["Ta", 0.1056, 0.0865, 0.725], ["Ta", 0.5963, 0.191, 0.6956], ["O", 0.1939, 0.9591, 0.9111], ["N", 0.7007, 0.7062, 0.479], ["Ta", 0.2089, 0.8174, 0.7844], ["N", 0.5529, 0.2144, 0.9479], ["N", 0.3808, 0.3521, 0.9731], ["O", 0.0401, 0.6495, 0.8692], ["O", 0.1869, 0.7051, 0.6578], ["Ta", 0.171, 0.7926, 0.6086], ["O", 0.4362, 0.1932, 0.6731], ["O", 0.2445, 0.1909, 0.7279], ["O", 0.3844, 0.3731, 0.4583], ["Ta", 0.4195, 0.023, 0.8385], ["O", 0.4988, 0.4844, 0.5745], ["N", 0.1602, 0.3073, 0.6485], ["Ta", 0.3126, 0.3043, 0.6794], ["Ta", 0.7172, 0.4223, 0.7333], ["O", 0.4009, 0.4108, 0.644], ["O", 0.4894, 0.0036, 0.5384], ["O", 0.6988, 0.1106, 0.5625], ["O", 0.9552, 0.5408, 0.9539], ["Ta", 0.3092, 0.8455, 0.9214], ["O", 0.0127, 0.2429, 0.9486], ["O", 0.0941, 0.8624, 0.8239], ["Ta", 0.5631, 0.4456, 0.6356], ["N", 0.8641, 0.8512, 0.8541], ["O", 0.0787, 0.4349, 0.904], ["N", 0.5289, 0.5175, 0.4923], ["O", 0.7134, 0.0089, 0.8772], ["O", 0.9303, 0.4079, 0.6304], ["O", 0.0123, 0.2328, 0.7064], ["O", 0.8518, 0.3112, 0.5617], ["Ta", 0.0964, 0.5963, 0.9244], ["O", 0.5762, 0.0623, 0.467], ["O", 0.3594, 0.8855, 0.8002], ["O", 0.2748, 0.4766, 0.5312], ["Ta", 0.4249, 0.7329, 0.8362], ["Ta", 0.7389, 0.7073, 0.62], ["Ta", 0.0949, 0.1624, 0.6253], ["Ta", 0.7175, 0.9001, 0.8224], ["O", 0.9271, 0.1517, 0.6196], ["O", 0.7137, 0.2502, 0.7436], ["O", 0.265, 0.1857, 0.9153], ["N", 0.6068, 0.3835, 0.6895], ["O", 0.6857, 0.5872, 0.7399], ["N", 0.1223, 0.6934, 0.5664], ["N", 0.155, 0.1438, 0.5717], ["O", 0.7007, 0.7921, 0.7786], ["Ta", 0.4903, 0.4805, 0.8509], ["O", 0.694, 0.4364, 0.7954], ["N", 0.14, 0.0888, 0.982], ["N", 0.4106, 0.8863, 0.8769], ["O", 0.9775, 0.7466, 0.6938], ["O", 0.6645, 0.5601, 0.9495], ["O", 0.0231, 0.485, 0.547], ["Ta", 0.1493, 0.5892, 0.5232], ["O", 0.1615, 0.0672, 0.6658], ["O", 0.5006, 0.753, 0.9468], ["O", 0.1711, 0.9457, 0.746], ["O", 0.8245, 0.377, 0.9762], ["Ta", 0.1576, 0.0941, 0.5171], ["Ta", 0.7731, 0.2052, 0.6032], ["Ta", 0.4025, 0.272, 0.916], ["O", 0.4888, 0.7392, 0.5343], ["O", 0.3141, 0.8529, 0.5841], ["Ta", 0.8286, 0.9199, 0.9091], ["O", 0.0166, 0.0545, 0.4888], ["N", 0.4007, 0.8707, 0.4654], ["O", 0.5863, 0.3561, 0.8781], ["Ta", 0.1098, 0.1021, 0.9201], ["O", 0.8733, 0.8772, 0.4584], ["O", 0.3149, 0.1331, 0.8128], ["Ta", 0.3396, 0.2751, 0.777], ["Ta", 0.0436, 0.2486, 0.8166], ["O", 0.8977, 0.3255, 0.8191], ["O", 0.0713, 0.1861, 0.8685], ["O", 0.8579, 0.4735, 0.8819], ["Ta", 0.6486, 0.1268, 0.7824], ["N", 0.6946, 0.1563, 0.6519], ["Ta", 0.012, 0.3823, 0.6818], ["O", 0.7789, 0.8458, 0.6489], ["N", 0.505, 0.6125, 0.8039], ["N", 0.4559, 0.6256, 0.883], ["Ta", 0.9761, 0.7335, 0.827], ["N", 0.1046, 0.5004, 0.7065], ["O", 0.9669, 0.0128, 0.9135], ["O", 0.2505, 0.7049, 0.4934], ["N", 0.0402, 0.8945, 0.6209]]}, "structure_after_r2scan": {"lattice_angstrom": [[11.361, 0.0, 0.0], [0.0, 11.361, 0.0], [0.0, 0.0, 32.348]], "sites_fractional": [["Ge", 0.9691, 0.9811, 0.4402], ["Ge", 0.2705, 0.2695, 0.4369], ["Ge", 0.9786, 0.4873, 0.4354], ["Ge", 0.2797, 0.7711, 0.4442], ["Ge", 0.4848, 0.9707, 0.4332], ["Ge", 0.7703, 0.2812, 0.4427], ["Ge", 0.483, 0.4846, 0.4378], ["Ge", 0.7651, 0.7713, 0.4351], ["Ge", 0.1231, 0.3752, 0.3953], ["Ge", 0.3757, 0.1219, 0.3951], ["Ge", 0.1265, 0.8745, 0.4013], ["Ge", 0.3717, 0.6278, 0.3967], ["Ge", 0.6276, 0.3771, 0.3963], ["Ge", 0.8691, 0.1294, 0.3981], ["Ge", 0.6267, 0.8725, 0.3904], ["Ge", 0.8724, 0.628, 0.3934], ["Ge", 0.9992, 0.247, 0.3521], ["Ge", 0.2451, 0.9989, 0.3525], ["Ge", 0.005, 0.7518, 0.3524], ["Ge", 0.249, 0.5012, 0.3516], ["Ge", 0.5021, 0.2493, 0.3519], ["Ge", 0.7501, 0.0048, 0.3506], ["Ge", 0.4989, 0.7456, 0.3502], ["Ge", 0.7483, 0.5019, 0.3506], ["Ge", 0.125, 0.125, 0.3073], ["Ge", 0.375, 0.375, 0.3073], ["Ge", 0.125, 0.625, 0.3073], ["Ge", 0.375, 0.875, 0.3073], ["Ge", 0.625, 0.125, 0.3073], ["Ge", 0.875, 0.375, 0.3073], ["Ge", 0.625, 0.625, 0.3073], ["Ge", 0.875, 0.875, 0.3073], ["Ge", 0.0, 0.0, 0.2634], ["Ge", 0.25, 0.25, 0.2634], ["Ge", 0.0, 0.5, 0.2634], ["Ge", 0.25, 0.75, 0.2634], ["Ge", 0.5, 0.0, 0.2634], ["Ge", 0.75, 0.25, 0.2634], ["Ge", 0.5, 0.5, 0.2634], ["Ge", 0.75, 0.75, 0.2634], ["Ge", 0.125, 0.375, 0.2195], ["Ge", 0.375, 0.125, 0.2195], ["Ge", 0.125, 0.875, 0.2195], ["Ge", 0.375, 0.625, 0.2195], ["Ge", 0.625, 0.375, 0.2195], ["Ge", 0.875, 0.125, 0.2195], ["Ge", 0.625, 0.875, 0.2195], ["Ge", 0.875, 0.625, 0.2195], ["Ge", 0.0, 0.25, 0.1756], ["Ge", 0.25, 0.0, 0.1756], ["Ge", 0.0, 0.75, 0.1756], ["Ge", 0.25, 0.5, 0.1756], ["Ge", 0.5, 0.25, 0.1756], ["Ge", 0.75, 0.0, 0.1756], ["Ge", 0.5, 0.75, 0.1756], ["Ge", 0.75, 0.5, 0.1756], ["Ge", 0.125, 0.125, 0.1317], ["Ge", 0.375, 0.375, 0.1317], ["Ge", 0.125, 0.625, 0.1317], ["Ge", 0.375, 0.875, 0.1317], ["Ge", 0.625, 0.125, 0.1317], ["Ge", 0.875, 0.375, 0.1317], ["Ge", 0.625, 0.625, 0.1317], ["Ge", 0.875, 0.875, 0.1317], ["Ge", 0.9972, 0.9999, 0.0891], ["Ge", 0.2543, 0.2478, 0.0888], ["Ge", 0.9994, 0.5001, 0.0838], ["Ge", 0.2498, 0.742, 0.087], ["Ge", 0.5037, 0.9998, 0.0886], ["Ge", 0.7504, 0.2536, 0.0867], ["Ge", 0.4998, 0.5029, 0.088], ["Ge", 0.7495, 0.7485, 0.0856], ["Ge", 0.1364, 0.3699, 0.0424], ["Ge", 0.3851, 0.1272, 0.0458], ["Ge", 0.1178, 0.8693, 0.0473], ["Ge", 0.3787, 0.621, 0.0405], ["Ge", 0.6229, 0.3804, 0.0439], ["Ge", 0.8821, 0.1309, 0.0435], ["Ge", 0.6246, 0.8801, 0.0415], ["Ge", 0.8689, 0.6264, 0.0376], ["Ge", 0.049, 0.2062, 0.0029], ["Ge", 0.2522, 0.9947, 0.0112], ["Ge", 0.9771, 0.7762, 0.9975], ["Ge", 0.2911, 0.4575, 0.9984], ["Ge", 0.5011, 0.2588, 0.9992], ["Ge", 0.7686, 0.9963, 0.0003], ["Ge", 0.4645, 0.7903, 0.0003], ["Ge", 0.7382, 0.4983, 0.9949], ["O", 0.2553, 0.7208, 0.7356], ["Ta", 0.6139, 0.6709, 0.9089], ["O", 0.3435, 0.3796, 0.7289], ["O", 0.7863, 0.0237, 0.7904], ["O", 0.8488, 0.6308, 0.813], ["O", 0.8711, 0.8874, 0.9787], ["O", 0.6903, 0.368, 0.6097], ["O", 0.0591, 0.7045, 0.771], ["O", 0.1783, 0.3267, 0.8008], ["O", 0.7474, 0.5363, 0.5421], ["O", 0.8421, 0.6111, 0.6126], ["Ta", 0.6806, 0.6296, 0.7977], ["O", 0.6242, 0.7673, 0.8515], ["Ta", 0.6235, 0.6412, 0.5216], ["O", 0.0326, 0.1365, 0.7784], ["O", 0.032, 0.7392, 0.9492], ["O", 0.2144, 0.5338, 0.9604], ["Ta", 0.9291, 0.8776, 0.6669], ["Ta", 0.1184, 0.6614, 0.7102], ["Ta", 0.5863, 0.1357, 0.5165], ["O", 0.6217, 0.056, 0.7275], ["O", 0.9601, 0.9961, 0.7047], ["Ta", 0.4249, 0.4182, 0.5271], ["O", 0.6955, 0.238, 0.4885], ["O", 0.4847, 0.1405, 0.8781], ["N", 0.5707, 0.9977, 0.8137], ["O", 0.2158, 0.2179, 0.4852], ["O", 0.0588, 0.5758, 0.4706], ["O", 0.6598, 0.5482, 0.8609], ["O", 0.6724, 0.747, 0.5707], ["O", 0.4918, 0.2054, 0.767], ["Ta", 0.6637, 0.1624, 0.9033], ["O", 0.3655, 0.4084, 0.887], ["N", 0.7954, 0.262, 0.9024], ["O", 0.5975, 0.6051, 0.6433], ["O", 0.6861, 0.2126, 0.834], ["O", 0.4095, 0.3893, 0.81], ["O", 0.866, 0.4237, 0.709], ["O", 0.733, 0.7808, 0.9239], ["Ta", 0.8738, 0.4646, 0.5733], ["Ta", 0.9249, 0.3819, 0.9287], ["O", 0.2358, 0.9657, 0.5127], ["Ta", 0.7528, 0.3767, 0.8531], ["O", 0.4718, 0.2531, 0.5267], ["O", 0.2758, 0.6908, 0.8206], ["O", 0.2323, 0.707, 0.9122], ["O", 0.7372, 0.0416, 0.9482], ["Ta", 0.3842, 0.871, 0.5285], ["N", 0.3461, 0.8899, 0.9816], ["O", 0.8802, 0.384, 0.4595], ["Ta", 0.0987, 0.0866, 0.725], ["Ta", 0.5916, 0.192, 0.6964], ["O", 0.2096, 0.9572, 0.9148], ["N", 0.6879, 0.7095, 0.4775], ["Ta", 0.2101, 0.8172, 0.7831], ["N", 0.5571, 0.2092, 0.9489], ["N", 0.3875, 0.3502, 0.9729], ["O", 0.0419, 0.6448, 0.8688], ["O", 0.1838, 0.7036, 0.6559], ["Ta", 0.1617, 0.7935, 0.6075], ["O", 0.431, 0.1848, 0.6758], ["O", 0.239, 0.1901, 0.7295], ["O", 0.3744, 0.3754, 0.458], ["Ta", 0.4228, 0.0212, 0.8383], ["O", 0.4973, 0.4683, 0.5742], ["N", 0.1619, 0.3022, 0.6474], ["Ta", 0.3098, 0.2988, 0.6802], ["Ta", 0.72, 0.4217, 0.733], ["O", 0.4009, 0.4022, 0.6444], ["O", 0.4832, 0.9987, 0.5359], ["O", 0.6908, 0.1138, 0.5617], ["O", 0.9686, 0.5271, 0.9582], ["Ta", 0.3232, 0.8346, 0.9221], ["O", 0.0146, 0.237, 0.9488], ["O", 0.0983, 0.8577, 0.8245], ["Ta", 0.5606, 0.4445, 0.6363], ["N", 0.8671, 0.846, 0.8548], ["O", 0.0714, 0.4304, 0.9013], ["N", 0.5216, 0.5147, 0.4921], ["O", 0.721, 0.0046, 0.8778], ["O", 0.9451, 0.4143, 0.6269], ["O", 0.008, 0.2266, 0.7003], ["O", 0.849, 0.3085, 0.5598], ["Ta", 0.0966, 0.5883, 0.9241], ["O", 0.5804, 0.0527, 0.4662], ["O", 0.3634, 0.885, 0.7986], ["O", 0.2696, 0.4812, 0.5319], ["Ta", 0.4281, 0.734, 0.8335], ["Ta", 0.7185, 0.7066, 0.6219], ["Ta", 0.0861, 0.1571, 0.6271], ["Ta", 0.7219, 0.8981, 0.8225], ["O", 0.9161, 0.1515, 0.6207], ["O", 0.7127, 0.2521, 0.7446], ["O", 0.2701, 0.1876, 0.9158], ["N", 0.6053, 0.382, 0.6904], ["O", 0.6914, 0.5861, 0.7403], ["N", 0.1102, 0.6932, 0.5661], ["N", 0.1382, 0.1345, 0.5726], ["O", 0.7065, 0.7911, 0.7785], ["Ta", 0.4875, 0.4809, 0.8514], ["O", 0.7, 0.4375, 0.7964], ["N", 0.144, 0.0875, 0.9827], ["N", 0.4145, 0.8842, 0.8754], ["O", 0.9719, 0.7396, 0.6936], ["O", 0.6582, 0.5618, 0.9512], ["O", 0.0096, 0.4911, 0.5438], ["Ta", 0.1421, 0.5903, 0.5225], ["O", 0.1601, 0.063, 0.6666], ["O", 0.4934, 0.7545, 0.9462], ["O", 0.1682, 0.9493, 0.7477], ["O", 0.8188, 0.3762, 0.977], ["Ta", 0.1446, 0.0957, 0.5164], ["Ta", 0.7671, 0.2073, 0.6025], ["Ta", 0.4077, 0.273, 0.9153], ["O", 0.4771, 0.7359, 0.5329], ["O", 0.3, 0.8551, 0.5813], ["Ta", 0.8343, 0.9152, 0.91], ["O", 0.0047, 0.0523, 0.4883], ["N", 0.3964, 0.869, 0.4638], ["O", 0.583, 0.3561, 0.8788], ["Ta", 0.1188, 0.0944, 0.9208], ["O", 0.8667, 0.8745, 0.4569], ["O", 0.3144, 0.1305, 0.814], ["Ta", 0.3393, 0.2719, 0.7777], ["Ta", 0.0464, 0.2494, 0.8193], ["O", 0.9035, 0.3314, 0.8236], ["O", 0.0752, 0.1732, 0.8688], ["O", 0.8472, 0.473, 0.8874], ["Ta", 0.654, 0.1256, 0.7828], ["N", 0.6784, 0.1617, 0.6494], ["Ta", 0.0143, 0.3828, 0.6788], ["O", 0.7698, 0.8438, 0.6495], ["N", 0.5081, 0.609, 0.8033], ["N", 0.4538, 0.63, 0.8822], ["Ta", 0.9793, 0.73, 0.8269], ["N", 0.1085, 0.4981, 0.705], ["O", 0.975, 0.0026, 0.9154], ["O", 0.2421, 0.7135, 0.4942], ["N", 0.0307, 0.8943, 0.622]]}, "definitions": "The barrier for holes is the channel's valence edge less the insulator's, and that for electrons is the insulator's conduction edge less the channel's. By our own rule, the glass's valence edge passes over one filled level for every 20 anions, which in oxides usually puts it 0.2 to 0.7 eV under the highest, and with nitrogen can put it further. Its conduction edge passes over up to as many empty levels that are spread over fewer than ten atoms.", "run_times": ["r²SCAN and HSE06 on the channel's crystal in our DFT code (8 atoms): 44 s on 16 vCPUs (Intel Xeon).", "melt, quench and vibrations of the glass with PET-MAD, 6 runs (98 atoms): 875 to 1,927 s each on 4 vCPUs (AMD EPYC, Intel Xeon).", "r²SCAN relaxation of the glass in our DFT code, 6 runs (98 atoms): 231 to 606 s each on 16 vCPUs (AMD EPYC, Intel Xeon).", "levels of the glass in our DFT code, once with HSE06 and twice with dielectric-dependent PBE0, 6 runs (98 atoms): 158 to 317 s each on 16 vCPUs (AMD EPYC).", "melt and quench of the insulator on the channel with PET-MAD, 10 runs (227 atoms): 676 to 1,811 s each on 16 vCPUs (AMD EPYC, Intel Xeon).", "r²SCAN relaxation of the stack in our DFT code, 10 runs (227 atoms): 217 to 669 s each on 16 vCPUs (AMD EPYC, Intel Xeon)."]}